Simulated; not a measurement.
{"formula": "Y2NiAu3Ga4", "space_group": "P-4m2", "property": "plasma frequency and Fermi velocity", "method": {"name": "r²SCAN", "program": "The DFT code and BoltzTraP2 26.3.1", "known_error": "In our tests on 28 metals, its plasma frequencies missed the measured ones by 13% in the median and were mostly too high, most of all in the magnets Fe and FeSn, at 1.7 and 2.6 times the measured."}, "notes": ["BoltzTraP2 interpolated the bands from 702 irreducible k-points. The sums over the Fermi surface are at 300 K, without spin–orbit coupling. The plasma frequency is Drude's, unscreened. All electrons are taken to have one mean free path λ, which isn't calculated. Correlations that make electrons heavier are left out."], "structure": {"cell": {"a": 4.17, "c": 10.766}, "sites": [["Y", "2g", 0, 0.5, 0.2382], ["Ni", "1a", 0, 0, 0], ["Au", "1b", 0.5, 0.5, 0], ["Au", "2g", 0, 0.5, 0.6436], ["Ga", "1c", 0.5, 0.5, 0.5], ["Ga", "1d", 0, 0, 0.5], ["Ga", "2g", 0, 0.5, 0.8749]], "relaxed_in": "r²SCAN", "starting_structure": "a calculated one from the Alexandria database"}, "values": {"plasma_frequency_eV": 5.23, "rms_fermi_velocity_1e5_m_per_s": 6.34, "resistivity_times_mean_free_path_1e-16_ohm_m2": 11.7, "lowest_plasma_frequency_eV": 4.78, "highest_plasma_frequency_eV": 5.44, "resistivity_times_mean_free_path_along_best_axis_1e-16_ohm_m2": 10.4, "resistivity_times_mean_free_path_along_worst_axis_1e-16_ohm_m2": 15.7}, "ground_state": {"method": "r²SCAN", "program": "dft", "energy_above_hull_meV_per_atom": 64, "magnetic_order": "none"}, "notes_on_the_results": {"notes": ["The plasma frequency is 5.44 eV in the ab plane and 4.78 along c, with a root mean square of 5.23. On their own k-mesh, these sums have 0.49 states per eV and atom at the Fermi level.", "The resistivity times λ is 10.4 × 10⁻¹⁶ Ω m² in the ab plane and 15.7 along c, with a harmonic mean of 11.7."]}, "run_times": {"this_property": ["r²SCAN single point with band energies (10 atoms, 256 k-points, bands at 50 k-points): 31 s on 4 vCPUs (AMD EPYC).", "r²SCAN single point with band energies, 6 runs (10 atoms, 256 k-points): from 17 s (bands at 126 k-points) to 30 s (bands at 320 k-points) on 16 vCPUs (AMD EPYC), summing to 2.5 min.", "BoltzTraP2, band interpolation and Boltzmann transport, 4 runs (10 atoms, 7 bands): from 6 s (50 irreducible k-points) to 8 s (702 irreducible k-points) on 4 vCPUs (AMD EPYC), summing to 27 s.", "Together these used 44 vCPU-minutes."]}}